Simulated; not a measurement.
{"step": "HCOOH* → HCO* + OH*", "covered_by": "Cl*, 6 in the cell, or 5.3 a nm²", "face": "Mo(110)", "about": "Part of a network of reactions for the thermal atomic layer deposition of Mo on itself. The slab was cut from the crystal at rev-vdW-DF2's lattice (a = 3.149 Å), and is 6.7 Å thick, with its lowest 50% of atoms held. In rev-vdW-DF2's tests of this slab with Cl, CO and an adatom, a finer k-mesh than the energies' moved an energy of adsorption by up to 0.03 eV (1.5%), a wider cell (where the site was the same) by 0.02 eV (0.8%), and more held layers by 0.02 eV (0.9%), where the percentages are of those energies' mean size. ", "method": "Plane-wave PAW DFT in our DFT code. rev-vdW-DF2 made the structures and vibrations, from starts that learned potentials proposed, and r²SCAN+rVV10, optB88-vdW and RPBE are single points on those structures. optB88-vdW is close kin to rev-vdW-DF2, so their agreement shows little. RPBE has no dispersion, so it binds large fragments too weakly, to the slab and to each other. A star marks what is adsorbed. Energies are electronic, with no zero-point energy unless they say so. PET-MAD ran with D3 dispersion. The slab is Mo64, with its lowest 32 atoms held, in a cell of 1.12 nm² by 22.5 Å, with a dipole correction. Its k-mesh is 2×2 shifted for structures and 3×3 for energies, which are extrapolated from a Gaussian smearing of 0.2 eV. Each energy had a search for lower electronic states. rev-vdW-DF2's also tested for a magnet, and the other methods have spin only where it found one. In a bond or a structure the slab's atoms are marked (s) and the layer's (l), and z is from the slab's highest atom under the layer alone. Atoms count as bonded within 1.22 times the sum of their covalent radii plus 0.1 Å, and hollows of different stacking aren't told apart. Wavenumbers are with the slab held still, so by the reduced mass the stretch of a bond to one of its atoms is too low, by up to about half where that atom is much the lighter. The layer is held still too, so the stretch of a heavy atom's bond to one of its light atoms can be several times too low. The layer's copies are spectators, and whatever the equation names is added to them. Every structure has that same count, which stay whole on the slab but are arranged anew, and its energy is taken against the layer alone, as its own search arranged it, which needn't be the lowest way. What is added can squeeze the spectators into the rest of a small cell, which can cost more than on a wide face at this coverage. Only a metal atom that is added, bare or in a complex, may bond to spectators, and not if one of its ligands is their like. Any other bond to one counts as another species, and so as another step. Whether such a layer would form, or last at a process's temperature, isn't tested here. Each reactant and product is at its lowest found, in a cell of its own with the whole layer.", "the_layer_alone_in_rev-vdW-DF2": {"copies_by_their_bonds": {"Cl to 3 Mo": 6}}, "search": "The learned potential PET-MAD began 18 scans and 40 guesses with the bonds half made, tried tops in 112 further arrangements of the spectators, and refined the lowest. DFT tried 3 of its lowest paths, and a lower one may exist. Moves between sites, of the spectators too, are taken to be faster than the step.", "known_errors": ["Against 15 barriers of small molecules on Ru, Rh, Ir and NiAl, derived from measurements (three are those of functionals that match molecular beams, one of them RPBE), the mean absolute error was 0.41 eV (46% of the mean size) in rev-vdW-DF2, 0.50 (55%) in r²SCAN+rVV10, 0.35 (39%) in optB88-vdW and 0.16 (18%) in RPBE. On average rev-vdW-DF2 put the 7 from the gas 0.56 eV (77%) too low, the 5 splittings on the surface 0.29 eV (31%) too low and the 3 recombinations 0.28 eV (22%) too high. In rev-vdW-DF2, 29 differences between them of over 0.2 eV (0.87 on average) were 58% off, and 86% had the right sign. So rev-vdW-DF2 missed our pass mark (0.2 eV and 25%, with differences under 50% off and 85% right in sign). RPBE met it. Trends between faces are barely tested. No measured case had a halogen, a precursor or a large ligand, or was on Mo or a silicide.", "That check is of clean faces. Among spectators only two values were checked, water's binding among O on Ru and CO's barrier to burning among O on Rh (with 0.44 of a layer, against the measured 0.5), and the mean absolute error was 0.18 eV (20% of the mean size) in rev-vdW-DF2, 0.33 (37%) in r²SCAN+rVV10, 0.18 (21%) in optB88-vdW and 0.27 (30%) in RPBE. These are too few for a pass.", "A lower arrangement may exist. A fragment that is no step's reactant has seldom had such a start.", "Of 161 random states and tops on covered faces, a search twice as long from another seed found one lower by over 0.1 eV for 29 (18%), by 1.12 eV at most, and only a higher one for 25. It found one for 1 of the 2 that had none.", "In 14 random cases with no spin in the narrower cells, VASP's r²SCAN+rVV10 gave the saddles' heights over their two ends within 0.008 eV of this program's on average (1.0% of their mean size), and 0.04 eV at worst."], "outcome": "The top is a saddle that was converged on DFT's forces, with a negative curvature along its mode. DFT relaxations from its two sides gave the structures before and after it. Those could stop at 0.05 eV/Å, so either may be a shelf and no true minimum.", "top_above_the_reactants_eV": {"covered": {"rev-vdW-DF2": 0.28, "r²SCAN+rVV10": 0.31, "optB88-vdW": 0.27, "RPBE": 0.3, "range": "0.04 eV, 14% of their mean size (0.04 eV without RPBE)"}, "clean": {"rev-vdW-DF2": 0.25, "r²SCAN+rVV10": 0.28, "optB88-vdW": 0.22, "RPBE": 0.21}}, "top_above_the_free_molecule_eV": {"covered": {"rev-vdW-DF2": -0.74, "r²SCAN+rVV10": -0.92, "optB88-vdW": -0.79, "RPBE": 0.39, "range": "1.31 eV, 185% of their mean size (0.18 eV without RPBE)", "signs": "differ, but only by RPBE's"}, "clean": {"rev-vdW-DF2": -1.44, "r²SCAN+rVV10": -1.65, "optB88-vdW": -1.5, "RPBE": -0.46}}, "top_above_the_products_eV": {"covered": {"rev-vdW-DF2": 1.68, "r²SCAN+rVV10": 1.92, "optB88-vdW": 1.66, "RPBE": 1.48, "range": "0.44 eV, 26% of their mean size (0.26 eV without RPBE)"}, "clean": {"rev-vdW-DF2": 1.75, "r²SCAN+rVV10": 1.91, "optB88-vdW": 1.72, "RPBE": 1.6}}, "reaction_energy_eV": {"covered": {"rev-vdW-DF2": -1.4, "r²SCAN+rVV10": -1.61, "optB88-vdW": -1.39, "RPBE": -1.18, "range": "0.43 eV, 31% of their mean size (0.22 eV without RPBE)", "signs": "agree"}, "clean": {"rev-vdW-DF2": -1.5, "r²SCAN+rVV10": -1.63, "optB88-vdW": -1.49, "RPBE": -1.39}}, "rise_of_the_top_from_the_clean_face_eV": {"rev-vdW-DF2": 0.7, "r²SCAN+rVV10": 0.73, "optB88-vdW": 0.71, "RPBE": 0.85, "range": "0.15 eV, 20% of their mean size (0.03 eV without RPBE)", "signs": "agree"}, "rates": {"about": "By transition-state theory, at kT/h over the highest in free energy of the top and the two sides, with no tunnelling, diffusion or count of equivalent paths. Where two fragments meet, a constant is per site, and is to be multiplied by both coverages. The adsorbate's atoms vibrate harmonically on a rigid slab, with imaginary modes and those under 50 cm⁻¹ raised to that, which understates the entropy of what is loosely bound. They leave out the layer's own vibrations and the entropy of its arrangements.", "°C": [200, 300, 400], "forward": {"rev-vdW-DF2_zero_point_change_to_the_top_eV": -0.07, "rev-vdW-DF2_prefactor_over_the_top_at_300_°C_per_s": "8.9e+12", "log10_rate_constant_per_s": {"rev-vdW-DF2": [10.6, 11.1, 11.4], "r²SCAN+rVV10": [10.3, 10.9, 11.2], "optB88-vdW": [10.7, 11.2, 11.5], "RPBE": [10.5, 11.0, 11.3], "range": [0.4, 0.3, 0.3], "range_without_RPBE": [0.4, 0.3, 0.3]}}, "backward": {"rev-vdW-DF2_zero_point_change_to_the_top_eV": 0.0, "rev-vdW-DF2_prefactor_over_the_top_at_300_°C_per_s": "7.5e+12", "log10_rate_constant_per_s": {"rev-vdW-DF2": [-5.0, -1.9, 0.3], "r²SCAN+rVV10": [-7.6, -4.0, -1.5], "optB88-vdW": [-4.8, -1.7, 0.5], "RPBE": [-2.8, -0.1, 1.9], "range": [4.8, 3.9, 3.4], "range_without_RPBE": [2.8, 2.3, 2.0]}}, "from_the_gas": {"about": "Of an ideal gas that is trapped at every collision, and then either leaves or takes this step, on 15 sites a nm². It assumes a free way to where the path begins, which may be a ready hole in the layer, so the real chance may be orders of magnitude lower.", "collisions_per_site_and_s_at_10_Pa": [12000.0, 11000.0, 10000.0], "log10_chance_per_collision_if_the_way_in_is_free": {"rev-vdW-DF2": [0.0, 0.0, 0.0], "r²SCAN+rVV10": [0.0, 0.0, 0.0], "optB88-vdW": [0.0, 0.0, 0.0], "RPBE": [-8.8, -8.1, -7.5], "range": [8.8, 8.1, 7.5], "range_without_RPBE": [0.0, 0.0, 0.0]}}}, "in_rev-vdW-DF2": {"apart": {"HCOOH*": "O to 2 Mo; C to 3 Mo; O to 1 Mo", "HCO*": "C to 3 Mo; O to 3 Mo", "OH*": "O to 3 Mo"}, "along_the_path": {"before": {"eV_against_the_top_on_the_structures_mesh": -0.29, "parting_C2–O4_Å": 1.47, "bonded": "O to 2 Mo; C to 3 Mo; O to 1 Mo"}, "top": {"eV_against_the_top_on_the_structures_mesh": 0.0, "parting_C2–O4_Å": 1.9, "bonded": "O to 2 Mo; C to 3 Mo; O to 1 Mo"}, "after": {"eV_against_the_top_on_the_structures_mesh": -1.29, "parting_C2–O4_Å": 2.84, "bonded": "O to 2 Mo (×2); C to 3 Mo"}}, "at_the_top": {"bonds_to_the_slab_Å": {"O1–Mo(s)": [2.15, 2.19], "C2–Mo(s)": [2.3, 2.37, 2.47], "O4–Mo(s)": [2.08]}, "own_bonds_Å": {"O1–C2": 1.36, "C2–H3": 1.1, "O4–H5": 0.98}, "bader_charge_e": -1.17, "bader_charges_e": {"O1": -1.11, "C2": 0.29, "H3": 0.1, "O4": -1.0, "H5": 0.55}, "work_function_eV": {"the_layer_alone": 4.61, "with_it": 4.54}, "wavenumbers_cm-1": "360i 163 199 252 309 416 431 455 630 687 960 1029 1196 2978 3555", "to_the_nearest_spectators_Å": ["H5–Cl(l) 2.39", "C2–Cl(l) 3.18", "O4–Cl(l) 3.32"], "structure_Å": "O1 0.00 0.00 1.56; C2 1.34 -0.24 1.61; H3 1.65 -0.67 2.57; O4 2.04 1.45 2.10; H5 1.29 1.94 2.50; Mo(s) -0.04 -1.30 -0.15; Mo(s) -0.88 1.28 0.02; Mo(s) 2.68 -1.22 0.02; Mo(s) 2.09 1.34 0.02; Cl(l) -0.70 3.12 1.89; Cl(l) 2.64 -3.13 1.90; Cl(l) 2.58 4.72 1.89"}}, "doubts": ["The barrier to getting through the layer from the gas has no estimate here, and may be what limits this step."], "run_times": ["a search for a fragment's layers with the learned potential PET-MAD (80 atoms): 1,005 s on 16 vCPUs (AMD EPYC).", "anneals by molecular dynamics, and relaxations with a learned potential, and not DFT (70 atoms): 75 s on one shared H100.", "relaxations with a learned potential, and not DFT (70 atoms): 1 s on one shared H100.", "rev-vdW-DF2 relaxation of a slab in our DFT code, 5 runs (70 atoms): 31 to 58 s each on 16 vCPUs (AMD EPYC).", "rev-vdW-DF2 single point on a slab in our DFT code, with a search for lower electronic states, 3 runs (70 to 75 atoms): 20 to 1,033 s each on 16 vCPUs (AMD EPYC, Intel Xeon).", "a search for a fragment's poses with the learned potential PET-MAD (69 atoms): 295 s on 16 vCPUs (AMD EPYC).", "a search for a step's saddles with the learned potential PET-MAD, 2 runs (69 to 75 atoms): 391 to 872 s each on 16 vCPUs (AMD EPYC, Intel Xeon).", "a search for a fragment's poses among spectators with the learned potential PET-MAD (75 atoms): 285 s on 16 vCPUs (Intel Xeon).", "rev-vdW-DF2 search for a saddle and its ends in our DFT code, with the learned potential PET-MAD choosing the steps (75 atoms): 1,222 s on 16 vCPUs (AMD EPYC).", "r²SCAN+rVV10 single point on a slab in our DFT code, with a search for lower electronic states, 2 runs (70 to 75 atoms): 107 to 162 s each on 16 vCPUs (AMD EPYC).", "optB88-vdW single point on a slab in our DFT code, with a search for lower electronic states, 2 runs (70 to 75 atoms): 40 to 172 s each on 16 vCPUs (AMD EPYC, Intel Xeon).", "RPBE single point on a slab in our DFT code, with a search for lower electronic states, 2 runs (70 to 75 atoms): 29 to 83 s each on 16 vCPUs (AMD EPYC, Intel Xeon).", "rev-vdW-DF2 force constants of an adsorbate by finite differences in our DFT code (75 atoms): 447 s on 16 vCPUs (AMD EPYC)."]}